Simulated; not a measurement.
{"formula": "CsNaZnTe2", "space_group": "C2/c", "property": "relaxed structure and formation energy", "method": {"name": "r²SCAN+rVV10", "program": "dft"}, "notes": ["A learned potential took the relaxation's first steps, and DFT finished it. No distortion of lower symmetry was looked for, except any that an order of spins or orbitals brings, so the crystal may be unstable against one.", "The values with spin–orbit coupling rest on a further run, with no atom moved. All the others leave it out.", "The hull is built from a list of measured and predicted phases of these elements, in the same method. Most of those were relaxed by a learned potential and then loosely by DFT, which in a few left the potential's cell as it was.", "The formation energy is relative to bcc Cs, bcc Na, hcp Zn and trigonal Te.", "Our list of phases has no other structure of this formula, so none was compared.", "The gap in r²SCAN+rVV10 is typically 20 to 30% too narrow, by our tests.", "With spin–orbit coupling a gap in r²SCAN+rVV10 is usually too narrow, so it needn't be nearer the real one than the gap without."], "values": {"formation_energy_eV_per_atom": -0.964, "energy_above_hull_meV_per_atom": 24, "cohesive_energy_eV_per_atom": 2.68, "band_gap_eV": 2.41, "gap_is_direct": true, "least_direct_gap_eV": 2.41, "density_g_per_cm3": 4.41, "volume_Å3_per_atom": 35.88, "magnetic_order": "none", "formation_energy_with_spin_orbit_eV_per_atom": -0.958, "band_gap_with_spin_orbit_eV": 2.25, "least_direct_gap_with_spin_orbit_eV": 2.25, "dimensions_of_bonding": 3, "is_polar": false, "nearest_neighbours_Å": {"Zn–Te": 2.66, "Na–Te": 3.02, "Cs–Te": 3.87}, "neighbours": {"Cs": "6 Te (2 at 3.87, 2 at 3.92 and 2 at 4.21 Å) and 2 Na at 3.95 Å [2 more Te at 4.79 Å]", "Na": "4 Te (2 at 3.02 and 2 at 3.04 Å) and 1 Zn at 3.39 Å [NaTe₄, with angles of 98, 99, 107 and 129°]", "Zn": "4 Te (2 at 2.66 and 2 at 2.71 Å) and 1 Na at 3.39 Å [ZnTe₄ tetrahedron, angles 96 to 118°]", "Te": "2 Zn at 2.66 and 2.71 Å (84° apart), 2 Na at 3.02 and 3.04 Å and 3 Cs (1 at 3.87, 1 at 3.92 and 1 at 4.21 Å)"}, "shortest_distances_of_other_pairs_Å": {"Zn–Zn": 3.6, "Na–Na": 3.97}, "lowest_mixture_of_other_formulas": [{"formula": "Cs2Zn3Te4", "space_group": "Ibam", "share_of_atoms": 0.45, "formation_energy_eV_per_atom": -0.86, "structure_is_by_analogy": true}, {"formula": "Na2Te", "space_group": "Fm-3m", "share_of_atoms": 0.3, "formation_energy_eV_per_atom": -1.104, "structure_is_from": "the Materials Project"}, {"formula": "Cs2ZnTe2", "space_group": "Ibam", "share_of_atoms": 0.25, "formation_energy_eV_per_atom": -1.08, "structure_is_by_analogy": true}], "energy_above_that_mixture_meV_per_atom": 24}, "structure": {"cell": {"a": 8.818, "b": 13.281, "c": 7.204, "beta": 121.72}, "sites": [["Cs", "4e", 0, 0.1232, 0.25], ["Na", "4e", 0, 0.7556, 0.25], ["Zn", "4e", 0, 0.5007, 0.25], ["Te", "8f", 0.1835, 0.3918, 0.1237]], "relaxed_in": "r²SCAN+rVV10", "before_relaxation": {"source": "a calculated one, made by putting other elements into a structure from the Materials Project or the Crystallography Open Database and relaxing it with the learned potential PET-OMat", "space_group": "C2/c", "cell": {"a": 9.246, "b": 13.165, "c": 7.414, "beta": 122.82}, "sites": [["Cs", "4e", 0, 0.1234, 0.25], ["Na", "4e", 0, 0.7574, 0.25], ["Zn", "4e", 0, 0.4983, 0.25], ["Te", "8f", 0.1831, 0.3925, 0.1266]]}}, "notes_on_the_results": {"notes": ["Through its 4 Te, Na shares edges with 2 Na and 1 Zn, and corners with 6 Zn. Through its 4 Te, Zn shares edges with 1 Na and 2 Zn, and corners with 6 Na. That count leaves out Cs.", "No moments survive from a start with parallel spins.", "The band gap is direct, at Γ."], "on_the_method": {"known_error": "On compounds with a large volume per atom in our tests, it missed measured formation enthalpies by 0.06 eV per atom and volumes by 1.7% on average. Its competing phases and elements may have used any of our builds. Put on one zero, their energies agreed within 0.13 meV per atom in nine of ten, but about one magnetic run in fifty ended in another state."}}, "run_times": {"relaxation_and_ground_state": ["r²SCAN+rVV10 single point, 2 runs (10 atoms): 8 s (3×3×3 k-mesh) and 18 s (36 k-points, spin-polarised) on 4 vCPUs (AMD EPYC).", "r²SCAN+rVV10 relaxation (10 atoms, 36 k-points, 6 steps): 21 s on 4 vCPUs (Intel Xeon 6975P-C).", "r²SCAN+rVV10 relaxation (10 atoms, 105 k-points, 2 steps): 12 s on 16 vCPUs (AMD EPYC).", "r²SCAN+rVV10 single point with band energies (10 atoms, 36 k-points, bands at 72 k-points): 27 s on 4 vCPUs (AMD EPYC).", "r²SCAN+rVV10 single point with band energies (10 atoms, 36 k-points, bands at 5 k-points): 5 s on 16 vCPUs (Intel Xeon).", "r²SCAN+rVV10+SOC single point with band energies (10 atoms, 3×3×3 k-mesh, bands at 12 k-points): 33 s on 4 vCPUs (AMD EPYC).", "r²SCAN+rVV10+SOC single point with band energies (10 atoms, 3×3×3 k-mesh, with a search for the band edges over many further k-points): 15 s on 16 vCPUs (AMD EPYC).", "Together these used 16 vCPU-minutes."]}}